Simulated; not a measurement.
{"formula": "Cs2KAgF6", "space_group": "Fm-3m", "property": "band gap", "method": {"name": "HSE06, without phonons or spin–orbit coupling", "program": "dft", "known_error": "We have no test on such magnets, and in our tests on 44 magnetic insulators of 3d metals HSE06 missed the measured gap by 0.7 eV on average."}, "notes": ["Whether the gap is direct is judged in the zone of the magnetic cell, which is twice as large as the crystal's primitive cell and folds its bands.", "The remaining notes are on the crystal's structure and ground state.", "r²SCAN can choose the wrong magnetic order, or give one to a crystal that really has none."], "structure": {"cell": {"a": 9.211}, "sites": [["Cs", "8c", 0.25, 0.25, 0.25], ["K", "4a", 0, 0, 0], ["Ag", "4b", 0.5, 0.5, 0.5], ["F", "24e", 0.2745, 0, 0]], "relaxed_in": "r²SCAN", "starting_structure": "a measured one from the Crystallography Open Database"}, "values": {"band_gap_eV": 3.09, "gap_type": "direct", "least_direct_gap_eV": 3.09}, "ground_state": {"method": "r²SCAN", "program": "dft", "energy_above_hull_meV_per_atom": 0, "band_gap_eV": 1.54, "magnetic_order": "antiferromagnetic"}, "run_times": {"this_property": ["HSE06 single point with band energies (20 atoms, 25 k-points, bands at 3 k-points, spin-polarised): 45 s on 16 vCPUs (AMD EPYC)."]}}